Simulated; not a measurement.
{"formula": "ZnMnSe2", "space_group": "R3m", "property": "magnetic ordering temperature, exchange couplings and magnons", "method": {"name": "r²SCAN linear response, with a classical Monte Carlo", "program": "The DFT code and UppASD 6.0.2", "known_error": "On insulators it came within a fifth of the measured ordering temperature for 10 of 16 in our first test, but within a quarter for only 3 of 11 in a second, where it gave 0.5 to 5 times the measured one."}, "notes": ["These values belong to the calculated collinear order, which may well not be the real one, and another order would have others.", "The spins are turned slightly, with all the electrons free to relax, and the energy is mapped on E = −Σ J e·e over pairs of unit vectors, so a positive J favours parallel spins.", "The response is on a k-mesh of 48 points, with 172 empty bands and a smearing of 0.05 eV.", "The model leaves out anisotropy, which can hold a collinear order against a small gain.", "The Curie–Weiss temperature is much rougher than an ordering temperature, and can have the wrong sign where couplings compete.", "A coupling's neighbours are the number of such pairs that an atom of its first site has, on average.", "With the same couplings, quantum spins S would have mean-field and Curie–Weiss temperatures (S + 1)/S times as large as these classical ones.", "For Cr, Mn, Fe and Ni, r²SCAN's couplings are about 1.1 to 1.7 times too strong (judging by Alaei et al., arXiv:2504.15764). Classical spins order too low, which partly hides that in the temperature.", "The remaining notes are on the crystal's structure and ground state.", "r²SCAN can choose the wrong magnetic order, or give one to a crystal that really has none."], "caution": "Some of these results are doubtful; see the notes after them.", "structure": {"cell": {"a": 4.052, "c": 20.132}, "sites": [["Zn", "3a", 0, 0, 0], ["Mn", "3a", 0, 0, 0.4994], ["Se", "3a", 0, 0, 0.3732], ["Se", "3a", 0, 0, 0.8779]], "relaxed_in": "r²SCAN", "starting_structure": "a calculated one from the Materials Project"}, "values": {"neel_temperature_K": null, "mean_field_temperature_K": null, "curie_weiss_temperature_K": -485, "model_keeps_the_order": false, "magnon_bandwidth_meV": null, "mean_spins_with_what_they_induce_μB": {"Mn": 4.87}, "chief_couplings": [{"pair": "Mn–Mn", "distance_Å": 4.05, "neighbours": 6, "spins": "67% opposed", "J_meV": -20.1}, {"pair": "Mn–Mn", "distance_Å": 7.02, "neighbours": 2, "spins": "parallel", "J_meV": 0.49}, {"pair": "Mn–Mn", "distance_Å": 7.02, "neighbours": 4, "spins": "half opposed", "J_meV": 0.31}, {"pair": "Mn–Mn", "distance_Å": 8.18, "neighbours": 6, "spins": "67% opposed", "J_meV": -0.8}]}, "ground_state": {"method": "r²SCAN", "program": "dft", "energy_above_hull_meV_per_atom": 14, "magnetic_order": "antiferromagnetic"}, "notes_on_the_results": {"notes": ["In this calculation it is an insulator.", "All of one atom's couplings add up to: Mn +45.9 meV. In such a sum each counts as positive where it favours this order. The model fades them out between 7 and 14 Å, and each sum is of the faded ones, though the chief couplings are given whole. Pairs that the crystal's symmetry relates have different couplings in this order, which no Heisenberg model on a rigid lattice would give. One cause may be that the order strains the cell, so that the pairs' lengths differ from those listed by up to 0.03 Å. The couplings are therefore averaged, and then add up to: Mn +42.1 meV. In the model, parallel spins lie 84 meV per spin above this order, with the structure held.", "Cooled in UppASD, the model ends in a spiral or canted state, 10 meV per spin below this order. That gain is 32.9% of the cooled state's energy. In that state the Mn–Mn pairs at 4.05 Å that are parallel in this order have a mean cosine of −0.50, and the Mn–Mn pairs at 4.05 Å that are opposed in this order have a mean cosine of −0.50. That is for the averaged couplings. With those that were calculated, a small turn lowers this order's energy markedly, so a canted state or another order may lie lower.", "In a classical Monte Carlo (UppASD) the cooled state orders at 86 K, against 243 K in mean field. Since that state isn't the collinear order that was calculated, neither of its temperatures is given as a value. Couplings from small turns may not hold so far from the calculated order, so they suggest only that turning some spins would lower it. In two directions or three the order has next to no stiffness against a slow twist, since its couplings are weak there, or cancel. The Monte Carlo's figure then rests on what little holds the order together, and on the shape of the sample that was simulated, so it isn't given as a value. Whether and where the real crystal orders would also depend on quantum fluctuations and on the anisotropy, which is left out.", "The remaining notes are on the crystal's structure and ground state.", "A non-collinear magnetic order, of which none was calculated, is likely to be lower.", "In its magnetic order, a distortion shifts atoms by up to 0.02 Å, which is averaged out in the structure that is given.", "Without a U, the gap in r²SCAN of a compound with moments on an open d shell can be several times too narrow."]}, "run_times": {"this_property": ["r²SCAN single point (16 atoms, 40 k-points, spin-polarised, light settings): 22 s on 4 vCPUs (AMD EPYC).", "r²SCAN single point with exchange couplings (16 atoms, 48 k-points, spin-polarised): 6.5 min on 16 vCPUs (AMD EPYC).", "UppASD, classical Heisenberg Monte Carlo temperature scan with the model's ground state (4 spins and 204 couplings per cell, supercells of some thousands of spins): 42 s on 16 vCPUs (AMD EPYC).", "Together these used 1.9 vCPU-hours."]}}